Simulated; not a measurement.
{"material": "amorphous Ga₀.₆Ba₀.₄O₁.₃ on GaN", "family": "amorphous insulators on GaN and silicon carbide", "design": {"channel": "GaN", "host": "Ga", "guest": "Ba", "share": 0.4, "nitrogen": 0}, "what": "one periodic stack of amorphous Ga₀.₆Ba₀.₄O₁.₃ and GaN(0001), with two interfaces", "formula": "Ba20Ga150H18N120O74", "method": "Quenched from the melt with the learned potential PET-MAD, and partly relaxed in r²SCAN with the channel's inner planes held. The barriers use this stack's line-up, HSE06 edges for the channel, and dielectric-dependent PBE0 edges for the vibrating glass. The channel is two mirrored halves, whose backs are capped with hydrogen and face each other across a gap.", "check_against_measurements": {"summary": "Barriers for holes were compared with 18 photoemission values from three groups, mostly of simple oxides on GaN. A change of insulator within one group's values was 0.63 eV off, against 1.03 eV for predicting no change, but among the metal oxides alone it was hardly better than predicting no change. Barriers for electrons failed the same check (1.6 eV off, no better than no change), and oxynitrides, the interface's own dipole and the other properties are unchecked.", "properties": {"barrier for holes": {"bar": "missed, with an error in a change of 0.63 eV, where 0.5 was allowed and predicting no change gives 1.03", "least_change_taken_as_resolved": "0.65 eV"}}, "failed": {"barrier for electrons": "an error in a change of 1.63 eV, against a bar of 0.50 and 1.60 for predicting no change"}}, "known_limit": "Against 12 measured cases on GaN and SiC, ten of this method's conduction edges were within about 0.8 eV, as often high as low. MgO's was about 3 eV too low, and that of an oxide of Al and Ti 1.5 eV too high. So a change in the barrier for electrons between insulators was no better than predicting none.", "caveats": ["By our own rule, a cell is partly crystallised if its cations' strongest Bragg peak is over half a perfect crystal's. Glassy ones have 0.15 to 0.4 of it, and some lie between.", "The hybrid's gaps of these glasses can miss those of real films by about 2 eV either way. Silica's is 9.9 eV against a measured 8.9 (Afanas'ev and Stesmans, 2000), and MgO's barriers on GaN are 2.3 eV for holes and 0.1 for electrons, against a measured 1.2 and 2.8 (Supardan and colleagues, 2019)."], "against_photoemission": "This very pair wasn't compared. In the check's Ga₂O₃ on GaN, the insulator's conduction edge over the channel's valence edge is 0.38 eV below one group's measured value, and the barrier for holes is within 0.1 eV of one group's measured value. This design may miss by another amount.", "quench_ps": 13.8, "partly_crystallised": false, "strongest_bragg_peak_of_the_cations": 0.139, "barriers_ev": {"electrons": 2.025, "holes": 0.0}, "r2scan_gap_at_one_k_point_ev": 1.381, "largest_force_left_ev_angstrom": 0.058, "structure_from_learned_potential": {"lattice_angstrom": [[9.567, 5.524, 0.0], [-9.567, 5.524, 0.0], [0.0, 0.0, 50.057]], "sites_fractional": [["Ga", 0.9969, 0.4968, 0.5616], ["Ga", 0.1722, 0.844, 0.5638], ["Ga", 0.0073, 0.0067, 0.562], ["Ga", 0.161, 0.3325, 0.559], ["Ga", 0.3328, 0.6654, 0.5531], ["Ga", 0.3394, 0.1767, 0.5579], ["Ga", 0.4976, 0.5048, 0.563], ["Ga", 0.6689, 0.8321, 0.5551], ["Ga", 0.5016, 0.0036, 0.561], ["Ga", 0.6621, 0.33, 0.5608], ["Ga", 0.8357, 0.6611, 0.5627], ["Ga", 0.8311, 0.1679, 0.5607], ["N", 0.1662, 0.6704, 0.5494], ["N", 0.3366, 0.0049, 0.5478], ["N", 0.1671, 0.1694, 0.5464], ["N", 0.3306, 0.4981, 0.5467], ["N", 0.5014, 0.8336, 0.5475], ["N", 0.5059, 0.3464, 0.5469], ["N", 0.6705, 0.6664, 0.5485], ["N", 0.8353, 0.001, 0.5487], ["N", 0.6654, 0.1646, 0.547], ["N", 0.8326, 0.4966, 0.548], ["N", 0.0009, 0.8341, 0.5498], ["N", 0.996, 0.333, 0.5469], ["Ga", 0.1636, 0.6671, 0.5086], ["Ga", 0.3333, 0.0002, 0.5089], ["Ga", 0.1664, 0.1666, 0.5081], ["Ga", 0.3334, 0.4973, 0.5076], ["Ga", 0.5011, 0.8355, 0.5072], ["Ga", 0.5016, 0.3355, 0.5085], ["Ga", 0.6674, 0.6643, 0.5087], ["Ga", 0.8359, 0.0022, 0.5085], ["Ga", 0.6668, 0.1671, 0.5086], ["Ga", 0.8327, 0.4991, 0.5091], ["Ga", 0.9999, 0.8334, 0.51], ["Ga", 0.9992, 0.3336, 0.5084], ["N", 0.0, 0.5, 0.4958], ["N", 0.1667, 0.8333, 0.4958], ["N", 0.0, 0.0, 0.4958], ["N", 0.1667, 0.3333, 0.4958], ["N", 0.3333, 0.6667, 0.4958], ["N", 0.3333, 0.1667, 0.4958], ["N", 0.5, 0.5, 0.4958], ["N", 0.6667, 0.8333, 0.4958], ["N", 0.5, 0.0, 0.4958], ["N", 0.6667, 0.3333, 0.4958], ["N", 0.8333, 0.6667, 0.4958], ["N", 0.8333, 0.1667, 0.4958], ["Ga", 0.0, 0.5, 0.4567], ["Ga", 0.1667, 0.8333, 0.4567], ["Ga", 0.0, 0.0, 0.4567], ["Ga", 0.1667, 0.3333, 0.4567], ["Ga", 0.3333, 0.6667, 0.4567], ["Ga", 0.3333, 0.1667, 0.4567], ["Ga", 0.5, 0.5, 0.4567], ["Ga", 0.6667, 0.8333, 0.4567], ["Ga", 0.5, 0.0, 0.4567], ["Ga", 0.6667, 0.3333, 0.4567], ["Ga", 0.8333, 0.6667, 0.4567], ["Ga", 0.8333, 0.1667, 0.4567], ["N", 0.1667, 0.6667, 0.444], ["N", 0.3333, 1.0, 0.444], ["N", 0.1667, 0.1667, 0.444], ["N", 0.3333, 0.5, 0.444], ["N", 0.5, 0.8333, 0.444], ["N", 0.5, 0.3333, 0.444], ["N", 0.6667, 0.6667, 0.444], ["N", 0.8333, 1.0, 0.444], ["N", 0.6667, 0.1667, 0.444], ["N", 0.8333, 0.5, 0.444], ["N", 0.0, 0.8333, 0.444], ["N", 1.0, 0.3333, 0.444], ["Ga", 0.1667, 0.6667, 0.4049], ["Ga", 0.3333, 1.0, 0.4049], ["Ga", 0.1667, 0.1667, 0.4049], ["Ga", 0.3333, 0.5, 0.4049], ["Ga", 0.5, 0.8333, 0.4049], ["Ga", 0.5, 0.3333, 0.4049], ["Ga", 0.6667, 0.6667, 0.4049], ["Ga", 0.8333, 1.0, 0.4049], ["Ga", 0.6667, 0.1667, 0.4049], ["Ga", 0.8333, 0.5, 0.4049], ["Ga", 0.0, 0.8333, 0.4049], ["Ga", 1.0, 0.3333, 0.4049], ["N", 0.0, 0.5, 0.3921], ["N", 0.1667, 0.8333, 0.3921], ["N", 0.0, 0.0, 0.3921], ["N", 0.1667, 0.3333, 0.3921], ["N", 0.3333, 0.6667, 0.3921], ["N", 0.3333, 0.1667, 0.3921], ["N", 0.5, 0.5, 0.3921], ["N", 0.6667, 0.8333, 0.3921], ["N", 0.5, 0.0, 0.3921], ["N", 0.6667, 0.3333, 0.3921], ["N", 0.8333, 0.6667, 0.3921], ["N", 0.8333, 0.1667, 0.3921], ["Ga", 0.0, 0.5, 0.353], ["Ga", 0.1667, 0.8333, 0.353], ["Ga", 0.0, 0.0, 0.353], ["Ga", 0.1667, 0.3333, 0.353], ["Ga", 0.3333, 0.6667, 0.353], ["Ga", 0.3333, 0.1667, 0.353], ["Ga", 0.5, 0.5, 0.353], ["Ga", 0.6667, 0.8333, 0.353], ["Ga", 0.5, 0.0, 0.353], ["Ga", 0.6667, 0.3333, 0.353], ["Ga", 0.8333, 0.6667, 0.353], ["Ga", 0.8333, 0.1667, 0.353], ["N", 0.1667, 0.6667, 0.3402], ["N", 0.3333, 1.0, 0.3402], ["N", 0.1667, 0.1667, 0.3402], ["N", 0.3333, 0.5, 0.3402], ["N", 0.5, 0.8333, 0.3402], ["N", 0.5, 0.3333, 0.3402], ["N", 0.6667, 0.6667, 0.3402], ["N", 0.8333, 1.0, 0.3402], ["N", 0.6667, 0.1667, 0.3402], ["N", 0.8333, 0.5, 0.3402], ["N", 0.0, 0.8333, 0.3402], ["N", 1.0, 0.3333, 0.3402], ["H", 0.3333, 1.0, 0.3198], ["H", 0.1667, 0.1667, 0.3198], ["H", 0.3333, 0.5, 0.3198], ["H", 0.5, 0.8333, 0.3198], ["H", 0.6667, 0.6667, 0.3198], ["H", 0.6667, 0.1667, 0.3198], ["H", 0.8333, 0.5, 0.3198], ["H", 0.0, 0.8333, 0.3198], ["H", 1.0, 0.3333, 0.3198], ["Ga", 0.0009, 0.5028, 0.0065], ["Ga", 0.1635, 0.8349, 0.0008], ["Ga", 0.001, 0.9997, 0.0011], ["Ga", 0.1677, 0.329, 0.0008], ["Ga", 0.3317, 0.6666, 0.999], ["Ga", 0.3338, 0.1672, 0.9977], ["Ga", 0.4977, 0.5012, 0.0019], ["Ga", 0.6668, 0.8391, 0.0022], ["Ga", 0.5021, 0.0045, 0.9989], ["Ga", 0.6687, 0.3358, 0.9985], ["Ga", 0.8297, 0.6688, 0.001], ["Ga", 0.832, 0.1682, 0.0012], ["N", 0.1678, 0.6693, 0.0133], ["N", 0.3335, 0.0009, 0.0121], ["N", 0.1672, 0.1638, 0.0132], ["N", 0.33, 0.5, 0.0135], ["N", 0.4966, 0.8346, 0.0123], ["N", 0.5018, 0.3346, 0.0119], ["N", 0.6648, 0.6692, 0.0137], ["N", 0.8361, 0.0044, 0.0136], ["N", 0.6674, 0.1701, 0.0132], ["N", 0.8335, 0.5037, 0.0129], ["N", 0.996, 0.8324, 0.0137], ["N", 0.0012, 0.3346, 0.0125], ["Ga", 0.1689, 0.6688, 0.0526], ["Ga", 0.3341, 0.001, 0.0512], ["Ga", 0.1675, 0.166, 0.0519], ["Ga", 0.333, 0.5004, 0.0521], ["Ga", 0.499, 0.8338, 0.0516], ["Ga", 0.4998, 0.3326, 0.0513], ["Ga", 0.6664, 0.6669, 0.0525], ["Ga", 0.8341, 0.0005, 0.0524], ["Ga", 0.6661, 0.1668, 0.0518], ["Ga", 0.8314, 0.5, 0.0526], ["Ga", 0.9996, 0.8334, 0.0523], ["Ga", 0.0004, 0.332, 0.0526], ["N", 0.0, 0.5, 0.0647], ["N", 0.1667, 0.8333, 0.0647], ["N", 0.0, 0.0, 0.0647], ["N", 0.1667, 0.3333, 0.0647], ["N", 0.3333, 0.6667, 0.0647], ["N", 0.3333, 0.1667, 0.0647], ["N", 0.5, 0.5, 0.0647], ["N", 0.6667, 0.8333, 0.0647], ["N", 0.5, 0.0, 0.0647], ["N", 0.6667, 0.3333, 0.0647], ["N", 0.8333, 0.6667, 0.0647], ["N", 0.8333, 0.1667, 0.0647], ["Ga", 0.0, 0.5, 0.1038], ["Ga", 0.1667, 0.8333, 0.1038], ["Ga", 0.0, 0.0, 0.1038], ["Ga", 0.1667, 0.3333, 0.1038], ["Ga", 0.3333, 0.6667, 0.1038], ["Ga", 0.3333, 0.1667, 0.1038], ["Ga", 0.5, 0.5, 0.1038], ["Ga", 0.6667, 0.8333, 0.1038], ["Ga", 0.5, 0.0, 0.1038], ["Ga", 0.6667, 0.3333, 0.1038], ["Ga", 0.8333, 0.6667, 0.1038], ["Ga", 0.8333, 0.1667, 0.1038], ["N", 0.1667, 0.6667, 0.1166], ["N", 0.3333, 1.0, 0.1166], ["N", 0.1667, 0.1667, 0.1166], ["N", 0.3333, 0.5, 0.1166], ["N", 0.5, 0.8333, 0.1166], ["N", 0.5, 0.3333, 0.1166], ["N", 0.6667, 0.6667, 0.1166], ["N", 0.8333, 1.0, 0.1166], ["N", 0.6667, 0.1667, 0.1166], ["N", 0.8333, 0.5, 0.1166], ["N", 0.0, 0.8333, 0.1166], ["N", 1.0, 0.3333, 0.1166], ["Ga", 0.1667, 0.6667, 0.1557], ["Ga", 0.3333, 1.0, 0.1557], ["Ga", 0.1667, 0.1667, 0.1557], ["Ga", 0.3333, 0.5, 0.1557], ["Ga", 0.5, 0.8333, 0.1557], ["Ga", 0.5, 0.3333, 0.1557], ["Ga", 0.6667, 0.6667, 0.1557], ["Ga", 0.8333, 1.0, 0.1557], ["Ga", 0.6667, 0.1667, 0.1557], ["Ga", 0.8333, 0.5, 0.1557], ["Ga", 0.0, 0.8333, 0.1557], ["Ga", 1.0, 0.3333, 0.1557], ["N", 0.0, 0.5, 0.1684], ["N", 0.1667, 0.8333, 0.1684], ["N", 0.0, 0.0, 0.1684], ["N", 0.1667, 0.3333, 0.1684], ["N", 0.3333, 0.6667, 0.1684], ["N", 0.3333, 0.1667, 0.1684], ["N", 0.5, 0.5, 0.1684], ["N", 0.6667, 0.8333, 0.1684], ["N", 0.5, 0.0, 0.1684], ["N", 0.6667, 0.3333, 0.1684], ["N", 0.8333, 0.6667, 0.1684], ["N", 0.8333, 0.1667, 0.1684], ["Ga", 0.0, 0.5, 0.2075], ["Ga", 0.1667, 0.8333, 0.2075], ["Ga", 0.0, 0.0, 0.2075], ["Ga", 0.1667, 0.3333, 0.2075], ["Ga", 0.3333, 0.6667, 0.2075], ["Ga", 0.3333, 0.1667, 0.2075], ["Ga", 0.5, 0.5, 0.2075], ["Ga", 0.6667, 0.8333, 0.2075], ["Ga", 0.5, 0.0, 0.2075], ["Ga", 0.6667, 0.3333, 0.2075], ["Ga", 0.8333, 0.6667, 0.2075], ["Ga", 0.8333, 0.1667, 0.2075], ["N", 0.1667, 0.6667, 0.2203], ["N", 0.3333, 1.0, 0.2203], ["N", 0.1667, 0.1667, 0.2203], ["N", 0.3333, 0.5, 0.2203], ["N", 0.5, 0.8333, 0.2203], ["N", 0.5, 0.3333, 0.2203], ["N", 0.6667, 0.6667, 0.2203], ["N", 0.8333, 1.0, 0.2203], ["N", 0.6667, 0.1667, 0.2203], ["N", 0.8333, 0.5, 0.2203], ["N", 0.0, 0.8333, 0.2203], ["N", 1.0, 0.3333, 0.2203], ["H", 0.3333, 1.0, 0.2407], ["H", 0.1667, 0.1667, 0.2407], ["H", 0.3333, 0.5, 0.2407], ["H", 0.5, 0.8333, 0.2407], ["H", 0.6667, 0.6667, 0.2407], ["H", 0.6667, 0.1667, 0.2407], ["H", 0.8333, 0.5, 0.2407], ["H", 0.0, 0.8333, 0.2407], ["H", 1.0, 0.3333, 0.2407], ["Ga", 0.7161, 0.9274, 0.6546], ["O", 0.3062, 0.8165, 0.6462], ["O", 0.9488, 0.2514, 0.7692], ["O", 0.5384, 0.3879, 0.8879], ["Ga", 0.1865, 0.2074, 0.61], ["O", 0.446, 0.5683, 0.6561], ["O", 0.3139, 0.2364, 0.7989], ["O", 0.1856, 0.323, 0.9645], ["O", 0.5241, 0.0297, 0.9627], ["O", 0.7311, 0.8302, 0.8676], ["Ga", 0.5998, 0.0853, 0.8872], ["Ba", 0.6591, 0.5269, 0.6864], ["O", 0.1528, 0.6958, 0.8129], ["O", 0.9124, 0.4124, 0.8299], ["Ga", 0.8235, 0.141, 0.7438], ["O", 0.5274, 0.8007, 0.8275], ["Ba", 0.7388, 0.5219, 0.8213], ["O", 0.478, 0.5695, 0.5956], ["Ba", 0.5276, 0.0696, 0.6869], ["O", 0.8958, 0.9956, 0.6685], ["O", 0.5085, 0.9833, 0.5971], ["O", 0.1626, 0.6353, 0.6896], ["O", 0.5118, 0.6549, 0.7777], ["Ba", 0.2654, 0.5692, 0.6262], ["O", 0.8296, 0.6329, 0.5987], ["Ba", 0.0096, 0.9262, 0.8753], ["O", 0.1244, 0.0289, 0.725], ["O", 0.636, 0.8935, 0.6898], ["O", 0.1606, 0.5517, 0.8676], ["O", 0.4278, 0.0786, 0.8817], ["Ga", 0.8117, 0.9574, 0.7057], ["O", 0.961, 0.6142, 0.6486], ["Ba", 0.4196, 0.6653, 0.6987], ["O", 0.196, 0.8709, 0.5997], ["Ga", 0.6513, 0.6847, 0.9511], ["Ga", 0.0194, 0.8514, 0.7095], ["O", 0.8471, 0.0036, 0.914], ["O", 0.3478, 0.2338, 0.5922], ["O", 0.1738, 0.9705, 0.8289], ["Ba", 0.0149, 0.5148, 0.7733], ["O", 0.8022, 0.3319, 0.6351], ["O", 0.7173, 0.4095, 0.7714], ["O", 0.5133, 0.5116, 0.8315], ["Ba", 0.4302, 0.5551, 0.8791], ["O", 0.6885, 0.3328, 0.7089], ["O", 0.991, 0.4831, 0.5985], ["Ga", 0.3799, 0.2216, 0.8835], ["O", 0.9766, 0.6939, 0.8496], ["O", 0.6502, 0.1269, 0.7505], ["O", 0.625, 0.2875, 0.5961], ["Ba", 0.9194, 0.3873, 0.6836], ["O", 0.5124, 0.5321, 0.7227], ["Ba", 0.3381, 0.4107, 0.7574], ["O", 0.8285, 0.1573, 0.9638], ["O", 0.8606, 0.0439, 0.8221], ["Ga", 0.4592, 0.6243, 0.8121], ["O", 0.9842, 0.7758, 0.9146], ["Ga", 0.6238, 0.2838, 0.7437], ["Ga", 0.9573, 0.3135, 0.6172], ["Ba", 0.9592, 0.8513, 0.6323], ["O", 0.3337, 0.1649, 0.9616], ["O", 0.2347, 0.1233, 0.909], ["Ga", 0.7056, 0.9314, 0.8414], ["O", 0.4968, 0.5329, 0.9654], ["Ga", 0.8453, 0.0127, 0.9495], ["Ga", 0.6801, 0.8641, 0.9003], ["Ga", 0.0553, 0.7942, 0.8159], ["O", 0.8189, 0.1682, 0.5973], ["O", 0.2439, 0.6297, 0.7451], ["O", 0.2899, 0.2398, 0.6403], ["O", 0.665, 0.0533, 0.6459], ["Ba", 0.1332, 0.1914, 0.6804], ["O", 0.0621, 0.3379, 0.6467], ["Ba", 0.7547, 0.4901, 0.9134], ["Ga", 0.3145, 0.0706, 0.8026], ["Ga", 0.3345, 0.3501, 0.8267], ["O", 0.6314, 0.6907, 0.916], ["O", 0.3122, 0.4073, 0.9205], ["O", 0.6101, 0.4553, 0.6345], ["Ga", 0.9853, 0.8207, 0.9485], ["O", 0.129, 0.8152, 0.9653], ["Ga", 0.6558, 0.156, 0.6175], ["Ba", 0.0141, 0.2837, 0.8581], ["O", 0.8103, 0.676, 0.9633], ["Ba", 0.4513, 0.8651, 0.769], ["O", 0.6874, 0.8542, 0.9651], ["O", 0.1101, 0.8794, 0.677], ["Ba", 0.0005, 0.0328, 0.7819], ["O", 0.0358, 0.0442, 0.5978], ["O", 0.7111, 0.3473, 0.9631], ["O", 0.5335, 0.9004, 0.9], ["Ba", 0.7309, 0.1899, 0.8044], ["O", 0.8921, 0.1618, 0.7093], ["Ga", 0.8464, 0.5034, 0.6196], ["O", 0.0143, 0.7063, 0.7297], ["O", 0.7006, 0.2159, 0.913], ["Ba", 0.3201, 0.9239, 0.9291], ["Ba", 0.3551, 0.8696, 0.8475], ["O", 0.7875, 0.9544, 0.7451], ["O", 0.2201, 0.9619, 0.7737], ["Ga", 0.319, 0.5001, 0.9506], ["Ga", 0.6804, 0.1814, 0.9487], ["O", 0.4628, 0.0479, 0.8091], ["Ga", 0.5678, 0.5981, 0.6284], ["O", 0.2724, 0.4709, 0.8151], ["O", 0.6895, 0.0829, 0.8567], ["O", 0.8334, 0.7961, 0.7074], ["Ga", 0.4688, 0.2811, 0.6223], ["O", 0.904, 0.7518, 0.7958], ["O", 0.307, 0.6466, 0.9626], ["O", 0.9867, 0.9838, 0.9633], ["O", 0.4301, 0.2128, 0.7409], ["O", 0.4689, 0.124, 0.636], ["Ga", 0.3573, 0.9478, 0.6196], ["Ga", 0.1846, 0.7215, 0.723], ["Ga", 0.2817, 0.035, 0.7402], ["Ga", 0.1355, 0.7392, 0.6638], ["O", 0.3287, 0.9091, 0.7235], ["O", 0.1404, 0.3348, 0.5956], ["Ga", 0.0568, 0.5793, 0.8432], ["Ba", 0.7323, 0.6778, 0.7538], ["O", 0.6995, 0.7837, 0.6331], ["Ga", 0.2598, 0.236, 0.9379], ["O", 0.2694, 0.2638, 0.8593]]}, "structure_after_r2scan": {"lattice_angstrom": [[9.567, 5.524, 0.0], [-9.567, 5.524, 0.0], [0.0, 0.0, 50.057]], "sites_fractional": [["Ga", 0.995, 0.4938, 0.5625], ["Ga", 0.1709, 0.8422, 0.5632], ["Ga", 0.007, 0.0058, 0.5622], ["Ga", 0.1616, 0.3315, 0.5591], ["Ga", 0.333, 0.6641, 0.5542], ["Ga", 0.3381, 0.174, 0.5581], ["Ga", 0.4973, 0.5017, 0.5626], ["Ga", 0.6686, 0.8307, 0.5564], ["Ga", 0.5006, 0.0018, 0.5607], ["Ga", 0.6617, 0.3271, 0.5609], ["Ga", 0.8335, 0.6581, 0.5626], ["Ga", 0.8309, 0.166, 0.5607], ["N", 0.1654, 0.668, 0.5496], ["N", 0.3361, 0.0036, 0.5474], ["N", 0.1671, 0.1682, 0.5463], ["N", 0.331, 0.4974, 0.5467], ["N", 0.5014, 0.8321, 0.5474], ["N", 0.5052, 0.343, 0.5469], ["N", 0.6692, 0.6651, 0.5483], ["N", 0.835, 0.9991, 0.5486], ["N", 0.6651, 0.1627, 0.5468], ["N", 0.8319, 0.4942, 0.5479], ["N", 0.9992, 0.8324, 0.5496], ["N", 0.9962, 0.3318, 0.547], ["Ga", 0.1636, 0.6667, 0.5091], ["Ga", 0.3334, 0.0004, 0.5088], ["Ga", 0.1664, 0.1665, 0.5083], ["Ga", 0.3333, 0.4976, 0.5079], ["Ga", 0.5011, 0.8351, 0.5076], ["Ga", 0.5017, 0.3353, 0.5087], ["Ga", 0.6674, 0.6647, 0.509], ["Ga", 0.8355, 0.0016, 0.5089], ["Ga", 0.6668, 0.167, 0.5086], ["Ga", 0.8327, 0.4987, 0.5093], ["Ga", 0.9995, 0.8332, 0.5101], ["Ga", 0.9991, 0.3336, 0.5087], ["N", 0.0, 0.5, 0.4958], ["N", 0.1667, 0.8333, 0.4958], ["N", 0.0, 0.0, 0.4958], ["N", 0.1667, 0.3333, 0.4958], ["N", 0.3333, 0.6667, 0.4958], ["N", 0.3333, 0.1667, 0.4958], ["N", 0.5, 0.5, 0.4958], ["N", 0.6667, 0.8333, 0.4958], ["N", 0.5, 0.0, 0.4958], ["N", 0.6667, 0.3333, 0.4958], ["N", 0.8333, 0.6667, 0.4958], ["N", 0.8333, 0.1667, 0.4958], ["Ga", 0.0, 0.5, 0.4567], ["Ga", 0.1667, 0.8333, 0.4567], ["Ga", 0.0, 0.0, 0.4567], ["Ga", 0.1667, 0.3333, 0.4567], ["Ga", 0.3333, 0.6667, 0.4567], ["Ga", 0.3333, 0.1667, 0.4567], ["Ga", 0.5, 0.5, 0.4567], ["Ga", 0.6667, 0.8333, 0.4567], ["Ga", 0.5, 0.0, 0.4567], ["Ga", 0.6667, 0.3333, 0.4567], ["Ga", 0.8333, 0.6667, 0.4567], ["Ga", 0.8333, 0.1667, 0.4567], ["N", 0.1667, 0.6667, 0.444], ["N", 0.3333, 1.0, 0.444], ["N", 0.1667, 0.1667, 0.444], ["N", 0.3333, 0.5, 0.444], ["N", 0.5, 0.8333, 0.444], ["N", 0.5, 0.3333, 0.444], ["N", 0.6667, 0.6667, 0.444], ["N", 0.8333, 1.0, 0.444], ["N", 0.6667, 0.1667, 0.444], ["N", 0.8333, 0.5, 0.444], ["N", 0.0, 0.8333, 0.444], ["N", 1.0, 0.3333, 0.444], ["Ga", 0.1667, 0.6667, 0.4049], ["Ga", 0.3333, 1.0, 0.4049], ["Ga", 0.1667, 0.1667, 0.4049], ["Ga", 0.3333, 0.5, 0.4049], ["Ga", 0.5, 0.8333, 0.4049], ["Ga", 0.5, 0.3333, 0.4049], ["Ga", 0.6667, 0.6667, 0.4049], ["Ga", 0.8333, 1.0, 0.4049], ["Ga", 0.6667, 0.1667, 0.4049], ["Ga", 0.8333, 0.5, 0.4049], ["Ga", 0.0, 0.8333, 0.4049], ["Ga", 1.0, 0.3333, 0.4049], ["N", 0.0, 0.5, 0.3921], ["N", 0.1667, 0.8333, 0.3921], ["N", 0.0, 0.0, 0.3921], ["N", 0.1667, 0.3333, 0.3921], ["N", 0.3333, 0.6667, 0.3921], ["N", 0.3333, 0.1667, 0.3921], ["N", 0.5, 0.5, 0.3921], ["N", 0.6667, 0.8333, 0.3921], ["N", 0.5, 0.0, 0.3921], ["N", 0.6667, 0.3333, 0.3921], ["N", 0.8333, 0.6667, 0.3921], ["N", 0.8333, 0.1667, 0.3921], ["Ga", 0.0, 0.5, 0.353], ["Ga", 0.1667, 0.8333, 0.353], ["Ga", 0.0, 0.0, 0.353], ["Ga", 0.1667, 0.3333, 0.353], ["Ga", 0.3333, 0.6667, 0.353], ["Ga", 0.3333, 0.1667, 0.353], ["Ga", 0.5, 0.5, 0.353], ["Ga", 0.6667, 0.8333, 0.353], ["Ga", 0.5, 0.0, 0.353], ["Ga", 0.6667, 0.3333, 0.353], ["Ga", 0.8333, 0.6667, 0.353], ["Ga", 0.8333, 0.1667, 0.353], ["N", 0.1667, 0.6667, 0.3402], ["N", 0.3333, 1.0, 0.3402], ["N", 0.1667, 0.1667, 0.3402], ["N", 0.3333, 0.5, 0.3402], ["N", 0.5, 0.8333, 0.3402], ["N", 0.5, 0.3333, 0.3402], ["N", 0.6667, 0.6667, 0.3402], ["N", 0.8333, 1.0, 0.3402], ["N", 0.6667, 0.1667, 0.3402], ["N", 0.8333, 0.5, 0.3402], ["N", 0.0, 0.8333, 0.3402], ["N", 1.0, 0.3333, 0.3402], ["H", 0.3333, 1.0, 0.3198], ["H", 0.1667, 0.1667, 0.3198], ["H", 0.3333, 0.5, 0.3198], ["H", 0.5, 0.8333, 0.3198], ["H", 0.6667, 0.6667, 0.3198], ["H", 0.6667, 0.1667, 0.3198], ["H", 0.8333, 0.5, 0.3198], ["H", 0.0, 0.8333, 0.3198], ["H", 1.0, 0.3333, 0.3198], ["Ga", 0.001, 0.5018, 0.0057], ["Ga", 0.1638, 0.8334, 0.0004], ["Ga", 0.0011, 0.9979, 0.0005], ["Ga", 0.1678, 0.3274, 0.0003], ["Ga", 0.3316, 0.6639, 0.9985], ["Ga", 0.3339, 0.1659, 0.9978], ["Ga", 0.4978, 0.4993, 0.0019], ["Ga", 0.6666, 0.8369, 0.0015], ["Ga", 0.5015, 0.0025, 0.9986], ["Ga", 0.6689, 0.3333, 0.9979], ["Ga", 0.8306, 0.6675, 0.0008], ["Ga", 0.8318, 0.1659, 0.0004], ["N", 0.1684, 0.6678, 0.0131], ["N", 0.3336, 0.9994, 0.0122], ["N", 0.1667, 0.1622, 0.0132], ["N", 0.33, 0.4981, 0.0135], ["N", 0.4968, 0.8325, 0.0121], ["N", 0.5027, 0.3332, 0.0119], ["N", 0.6655, 0.668, 0.0136], ["N", 0.836, 0.0024, 0.0133], ["N", 0.6678, 0.1681, 0.013], ["N", 0.8333, 0.5016, 0.0127], ["N", 0.9966, 0.8314, 0.0137], ["N", 0.0007, 0.3331, 0.0122], ["Ga", 0.1689, 0.6686, 0.0523], ["Ga", 0.3341, 0.0008, 0.0511], ["Ga", 0.1673, 0.1657, 0.0517], ["Ga", 0.3329, 0.5002, 0.0519], ["Ga", 0.4991, 0.8336, 0.0513], ["Ga", 0.5001, 0.3324, 0.0512], ["Ga", 0.6665, 0.667, 0.0523], ["Ga", 0.8342, 0.0003, 0.0521], ["Ga", 0.6662, 0.1667, 0.0516], ["Ga", 0.8313, 0.4999, 0.0522], ["Ga", 0.9996, 0.8334, 0.0521], ["Ga", 0.0003, 0.3318, 0.0522], ["N", 0.0, 0.5, 0.0647], ["N", 0.1667, 0.8333, 0.0647], ["N", 0.0, 0.0, 0.0647], ["N", 0.1667, 0.3333, 0.0647], ["N", 0.3333, 0.6667, 0.0647], ["N", 0.3333, 0.1667, 0.0647], ["N", 0.5, 0.5, 0.0647], ["N", 0.6667, 0.8333, 0.0647], ["N", 0.5, 0.0, 0.0647], ["N", 0.6667, 0.3333, 0.0647], ["N", 0.8333, 0.6667, 0.0647], ["N", 0.8333, 0.1667, 0.0647], ["Ga", 0.0, 0.5, 0.1038], ["Ga", 0.1667, 0.8333, 0.1038], ["Ga", 0.0, 0.0, 0.1038], ["Ga", 0.1667, 0.3333, 0.1038], ["Ga", 0.3333, 0.6667, 0.1038], ["Ga", 0.3333, 0.1667, 0.1038], ["Ga", 0.5, 0.5, 0.1038], ["Ga", 0.6667, 0.8333, 0.1038], ["Ga", 0.5, 0.0, 0.1038], ["Ga", 0.6667, 0.3333, 0.1038], ["Ga", 0.8333, 0.6667, 0.1038], ["Ga", 0.8333, 0.1667, 0.1038], ["N", 0.1667, 0.6667, 0.1166], ["N", 0.3333, 1.0, 0.1166], ["N", 0.1667, 0.1667, 0.1166], ["N", 0.3333, 0.5, 0.1166], ["N", 0.5, 0.8333, 0.1166], ["N", 0.5, 0.3333, 0.1166], ["N", 0.6667, 0.6667, 0.1166], ["N", 0.8333, 1.0, 0.1166], ["N", 0.6667, 0.1667, 0.1166], ["N", 0.8333, 0.5, 0.1166], ["N", 0.0, 0.8333, 0.1166], ["N", 1.0, 0.3333, 0.1166], ["Ga", 0.1667, 0.6667, 0.1557], ["Ga", 0.3333, 1.0, 0.1557], ["Ga", 0.1667, 0.1667, 0.1557], ["Ga", 0.3333, 0.5, 0.1557], ["Ga", 0.5, 0.8333, 0.1557], ["Ga", 0.5, 0.3333, 0.1557], ["Ga", 0.6667, 0.6667, 0.1557], ["Ga", 0.8333, 1.0, 0.1557], ["Ga", 0.6667, 0.1667, 0.1557], ["Ga", 0.8333, 0.5, 0.1557], ["Ga", 0.0, 0.8333, 0.1557], ["Ga", 1.0, 0.3333, 0.1557], ["N", 0.0, 0.5, 0.1684], ["N", 0.1667, 0.8333, 0.1684], ["N", 0.0, 0.0, 0.1684], ["N", 0.1667, 0.3333, 0.1684], ["N", 0.3333, 0.6667, 0.1684], ["N", 0.3333, 0.1667, 0.1684], ["N", 0.5, 0.5, 0.1684], ["N", 0.6667, 0.8333, 0.1684], ["N", 0.5, 0.0, 0.1684], ["N", 0.6667, 0.3333, 0.1684], ["N", 0.8333, 0.6667, 0.1684], ["N", 0.8333, 0.1667, 0.1684], ["Ga", 0.0, 0.5, 0.2075], ["Ga", 0.1667, 0.8333, 0.2075], ["Ga", 0.0, 0.0, 0.2075], ["Ga", 0.1667, 0.3333, 0.2075], ["Ga", 0.3333, 0.6667, 0.2075], ["Ga", 0.3333, 0.1667, 0.2075], ["Ga", 0.5, 0.5, 0.2075], ["Ga", 0.6667, 0.8333, 0.2075], ["Ga", 0.5, 0.0, 0.2075], ["Ga", 0.6667, 0.3333, 0.2075], ["Ga", 0.8333, 0.6667, 0.2075], ["Ga", 0.8333, 0.1667, 0.2075], ["N", 0.1667, 0.6667, 0.2203], ["N", 0.3333, 1.0, 0.2203], ["N", 0.1667, 0.1667, 0.2203], ["N", 0.3333, 0.5, 0.2203], ["N", 0.5, 0.8333, 0.2203], ["N", 0.5, 0.3333, 0.2203], ["N", 0.6667, 0.6667, 0.2203], ["N", 0.8333, 1.0, 0.2203], ["N", 0.6667, 0.1667, 0.2203], ["N", 0.8333, 0.5, 0.2203], ["N", 0.0, 0.8333, 0.2203], ["N", 1.0, 0.3333, 0.2203], ["H", 0.3333, 1.0, 0.2407], ["H", 0.1667, 0.1667, 0.2407], ["H", 0.3333, 0.5, 0.2407], ["H", 0.5, 0.8333, 0.2407], ["H", 0.6667, 0.6667, 0.2407], ["H", 0.6667, 0.1667, 0.2407], ["H", 0.8333, 0.5, 0.2407], ["H", 0.0, 0.8333, 0.2407], ["H", 1.0, 0.3333, 0.2407], ["Ga", 0.7138, 0.913, 0.6529], ["O", 0.2913, 0.7944, 0.6433], ["O", 0.9355, 0.2146, 0.7688], ["O", 0.5368, 0.3673, 0.8875], ["Ga", 0.1853, 0.207, 0.6105], ["O", 0.4724, 0.568, 0.6565], ["O", 0.3138, 0.2052, 0.7975], ["O", 0.1855, 0.3188, 0.9643], ["O", 0.522, 0.0231, 0.9625], ["O", 0.7271, 0.8054, 0.8676], ["Ga", 0.5971, 0.0634, 0.8869], ["Ba", 0.6593, 0.499, 0.686], ["O", 0.1507, 0.6704, 0.8103], ["O", 0.9136, 0.3885, 0.8271], ["Ga", 0.8111, 0.1046, 0.7432], ["O", 0.5193, 0.7639, 0.8276], ["Ba", 0.7373, 0.4953, 0.8196], ["O", 0.4781, 0.5581, 0.5958], ["Ba", 0.5159, 0.0415, 0.6868], ["O", 0.8915, 0.9734, 0.6673], ["O", 0.5031, 0.9755, 0.5965], ["O", 0.162, 0.6081, 0.6858], ["O", 0.4944, 0.6177, 0.7766], ["Ba", 0.2713, 0.549, 0.6302], ["O", 0.8216, 0.6235, 0.5982], ["Ba", 0.009, 0.9059, 0.8728], ["O", 0.1133, 0.9949, 0.7247], ["O", 0.6327, 0.8733, 0.688], ["O", 0.1683, 0.5378, 0.8645], ["O", 0.4241, 0.0551, 0.8814], ["Ga", 0.8056, 0.9291, 0.7044], ["O", 0.9411, 0.5968, 0.6492], ["Ba", 0.4257, 0.6454, 0.7003], ["O", 0.1926, 0.8762, 0.5987], ["Ga", 0.6523, 0.6765, 0.9511], ["Ga", 0.0101, 0.8205, 0.7078], ["O", 0.8458, 0.9889, 0.9134], ["O", 0.3452, 0.2282, 0.5924], ["O", 0.1675, 0.9419, 0.8277], ["Ba", 0.0016, 0.4784, 0.7717], ["O", 0.7945, 0.3162, 0.6355], ["O", 0.7068, 0.3732, 0.7707], ["O", 0.5099, 0.4806, 0.8303], ["Ba", 0.4349, 0.5368, 0.8776], ["O", 0.6803, 0.2979, 0.7084], ["O", 0.9802, 0.4742, 0.599], ["Ga", 0.3796, 0.1996, 0.8835], ["O", 0.9735, 0.668, 0.8479], ["O", 0.6367, 0.0884, 0.7496], ["O", 0.6226, 0.279, 0.5959], ["Ba", 0.9108, 0.3568, 0.6837], ["O", 0.5057, 0.4982, 0.7218], ["Ba", 0.3288, 0.3711, 0.7559], ["O", 0.8273, 0.1505, 0.9632], ["O", 0.8545, 0.0128, 0.822], ["Ga", 0.4485, 0.5888, 0.8113], ["O", 0.9861, 0.7662, 0.9142], ["Ga", 0.6136, 0.2473, 0.7431], ["Ga", 0.9515, 0.3081, 0.6173], ["Ba", 0.9621, 0.8421, 0.6307], ["O", 0.3348, 0.1618, 0.9619], ["O", 0.2368, 0.1098, 0.9097], ["Ga", 0.6974, 0.9017, 0.8409], ["O", 0.4961, 0.528, 0.9655], ["Ga", 0.844, 0.0056, 0.9487], ["Ga", 0.6803, 0.8465, 0.9001], ["Ga", 0.052, 0.7673, 0.8136], ["O", 0.8156, 0.1615, 0.5969], ["O", 0.2263, 0.5871, 0.7423], ["O", 0.2937, 0.2444, 0.6404], ["O", 0.6559, 0.0349, 0.6452], ["Ba", 0.1256, 0.1626, 0.6808], ["O", 0.0546, 0.3143, 0.646], ["Ba", 0.7553, 0.4803, 0.9121], ["Ga", 0.3085, 0.0372, 0.8015], ["Ga", 0.3355, 0.316, 0.8259], ["O", 0.6335, 0.6739, 0.9159], ["O", 0.3149, 0.3996, 0.9203], ["O", 0.6214, 0.4487, 0.6329], ["Ga", 0.9861, 0.8156, 0.9477], ["O", 0.1281, 0.8094, 0.9652], ["Ga", 0.6511, 0.1435, 0.6176], ["Ba", 0.0306, 0.2677, 0.852], ["O", 0.8122, 0.6717, 0.9634], ["Ba", 0.4256, 0.8246, 0.7693], ["O", 0.6864, 0.847, 0.9645], ["O", 0.1076, 0.8599, 0.6758], ["Ba", 0.9916, 0.0016, 0.7807], ["O", 0.0354, 0.0441, 0.5978], ["O", 0.7113, 0.3402, 0.9626], ["O", 0.5326, 0.8808, 0.9007], ["Ba", 0.7203, 0.158, 0.8035], ["O", 0.8899, 0.1339, 0.7092], ["Ga", 0.821, 0.4854, 0.6207], ["O", 0.0015, 0.6678, 0.7258], ["O", 0.6955, 0.1993, 0.9122], ["Ba", 0.3188, 0.9081, 0.9284], ["Ba", 0.3511, 0.8408, 0.8477], ["O", 0.777, 0.9191, 0.7437], ["O", 0.211, 0.9256, 0.7729], ["Ga", 0.3192, 0.4936, 0.95], ["Ga", 0.6781, 0.1732, 0.948], ["O", 0.4534, 0.0095, 0.808], ["Ga", 0.5824, 0.5973, 0.6271], ["O", 0.2627, 0.4299, 0.8152], ["O", 0.6746, 0.0501, 0.8555], ["O", 0.8244, 0.7661, 0.7054], ["Ga", 0.4667, 0.2726, 0.6221], ["O", 0.8986, 0.7238, 0.7939], ["O", 0.3063, 0.6402, 0.9622], ["O", 0.986, 0.9784, 0.963], ["O", 0.4197, 0.1747, 0.7392], ["O", 0.4623, 0.1128, 0.6357], ["Ga", 0.351, 0.9369, 0.6191], ["Ga", 0.1726, 0.6832, 0.7203], ["Ga", 0.2703, 0.9975, 0.7392], ["Ga", 0.1232, 0.714, 0.6622], ["O", 0.316, 0.8708, 0.7225], ["O", 0.1435, 0.3359, 0.5954], ["Ga", 0.0553, 0.5558, 0.8409], ["Ba", 0.7211, 0.6487, 0.7529], ["O", 0.7033, 0.7866, 0.6273], ["Ga", 0.2625, 0.229, 0.9373], ["O", 0.268, 0.2312, 0.8584]]}, "definitions": "The barrier for holes is the channel's valence edge less the insulator's, and that for electrons is the insulator's conduction edge less the channel's. By our own rule, the glass's valence edge passes over one filled level for every 20 anions, which in oxides usually puts it 0.2 to 0.7 eV under the highest, and with nitrogen can put it further. Its conduction edge passes over up to as many empty levels that are spread over fewer than ten atoms.", "run_times": ["r²SCAN and HSE06 on the channel's crystal (4 atoms): 11 s on 16 vCPUs (Intel Xeon).", "melt, quench and vibrations of the glass with PET-MAD, 6 runs (108 atoms): 1,372 to 1,955 s each on 4 vCPUs (AMD EPYC).", "r²SCAN relaxation of the glass in the DFT code, 6 runs (108 atoms): 368 to 705 s each on 16 vCPUs (Intel Xeon).", "levels of the glass in the DFT code, once with HSE06 and twice with dielectric-dependent PBE0, 6 runs (108 atoms): 578 to 1,204 s each on 16 vCPUs (Intel Xeon).", "melt and quench of the insulator on the channel with PET-MAD, 10 runs (292 atoms): 1,110 to 1,797 s each on 16 vCPUs (AMD EPYC, Intel Xeon).", "r²SCAN relaxation of the stack in the DFT code, 10 runs (382 atoms): 435 to 1,446 s each on 16 vCPUs (Intel Xeon)."]}